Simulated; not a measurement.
{"formula": "Ag2WO4", "space_group": "Pnnm", "property": "a calculation that gave no result", "of": "the optical frequencies, with the atoms that move in each", "method": {"name": "lattice dynamics at Γ, starting from the crystal as relaxed in optB86b-vdW", "program": "VASP 6.6.1", "in_general": "The harmonic frequencies at the zone centre of the primitive cell are calculated in the ground state's own method and magnetic order, for a metal or an insulator. They leave out the longitudinal shift, anharmonicity and the rest of the zone, so they can't show that a crystal is stable. Against 15 or more crystals' measurements, r²SCAN's and HSE06's highest frequency was typically 2 or 3% off, more if soft. Our DFT code gives the force constants, or VASP the forces on displaced atoms, from which our own scripts take them. The scripts impose the crystal's symmetry and the acoustic sum rule, and find the modes."}, "notes": ["Its times may leave out other runs that it had begun."], "structure": {"cell": {"a": 5.784, "b": 11.111, "c": 11.825}, "sites": [["Ag", "2a", 0, 0, 0], ["Ag", "2c", 0, 0.5, 0], ["Ag", "4e", 0, 0, 0.37], ["Ag", "8h", 0.0374, 0.2361, 0.1797], ["W", "4f", 0, 0.5, 0.3487], ["W", "4g", 0.4396, 0.7542, 0], ["O", "4g", 0.1626, 0.6727, 0], ["O", "4g", 0.3591, 0.0925, 0], ["O", "8h", 0.1021, 0.8098, 0.3816], ["O", "8h", 0.1888, 0.58, 0.255], ["O", "8h", 0.2146, 0.3744, 0.3856]], "relaxed_in": "optB86b-vdW", "starting_structure": "a calculated one from the Materials Project"}, "notes_on_the_results": {"notes": ["It was stopped before it finished."]}, "run_times": {"this_calculation": ["VASP, optB86b-vdW forces in one displaced cell for Γ phonons, 78 runs (56 atoms, 24 k-points): 39 to 94 min each on 16 vCPUs, summing to 76 h."]}}